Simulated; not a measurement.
{"formula": "SrSn2Cl6·5H2O", "space_group": "C2/c", "property": "point defect", "of": {"defect": "Er on Sn's site"}, "method": {"name": "HSE06 supercell at one k-point, with the atoms held where r²SCAN+rVV10 left them after a search in PBEsol, and corrected for its size, with the 4f electrons of Er held in the core, as many as Er³⁺ has", "program": "VASP 6.6.1, with our DFT code for the band gap and the permittivities, and pydefect 0.10.1 for the correction", "known_error": "This sort of defect wasn't checked systematically, but donors' levels deeper than 0.1 eV were 0.3 eV from measured ones on average, and anion vacancies' 0.5 eV; any level at which the 4f shell of Er gains or loses an electron is missing, and so is any charge that needs one."}, "notes": ["Charges from +1 to −1 were calculated, in a supercell of 96 atoms whose images lie 10.6 Å apart. There, at one mean-value k-point, away from Γ, VASP relaxed twelve defect structures with PBEsol, and then, with r²SCAN+rVV10, the best at each charge that the defect held. A relaxation stops, often at its first step in the second functional, once it is predicted to gain under 4 meV more in the first or 8 meV in the second, and that gain is counted. One that runs out of steps may have up to 50 meV left. The size correction (after Kumagai and Oba) uses a static permittivity of 9.8 to 15.2 by axis.", "This Er has its usual valence at a charge of +1, so at −1 the last electrons may be trapped on the host's atoms beside it. Only the nearest neighbours are listed, so longer bonds may be left out.", "The remaining notes are on the crystal's structure and ground state.", "The gap in r²SCAN+rVV10 is typically 20 to 30% too narrow, by our tests."], "caution": "Some of these results are doubtful; see the notes after them.", "structure": {"cell": {"a": 14.737, "b": 11.898, "c": 8.95, "beta": 115.77}, "sites": [["Sr", "4e", 0, 0.0076, 0.25], ["Sn", "8f", 0.1331, 0.3954, 0.9806], ["O", "4e", 0, 0.218, 0.25], ["O", "8f", 0.0757, 0.0911, 0.5627], ["O", "8f", 0.1822, 0.0737, 0.3152], ["H", "8f", 0.0573, 0.2673, 0.2741], ["H", "8f", 0.0567, 0.1702, 0.5439], ["H", "8f", 0.1489, 0.0936, 0.6241], ["H", "8f", 0.1861, 0.117, 0.2259], ["H", "8f", 0.2226, 0.1152, 0.4157], ["Cl", "8f", 0.0576, 0.3668, 0.5935], ["Cl", "8f", 0.1416, 0.1739, 0.9634], ["Cl", "8f", 0.1909, 0.3592, 0.3004]], "relaxed_in": "r²SCAN+rVV10", "starting_structure": "a calculated one from the Materials Project"}, "values": {"host_band_gap_eV": 4.82, "stable_charges": [1, -1], "transition_levels": [{"charges": "+1/-1", "above_valence_band_eV": 3.3, "below_conduction_band_eV": 1.52}]}, "ground_state": {"method": "r²SCAN+rVV10", "program": "our DFT code", "energy_above_hull_meV_per_atom": 2, "magnetic_order": "none"}, "notes_on_the_results": {"notes": ["VASP then ran HSE06 on three of the defect's structures and on the perfect cell, with the atoms held. Those are the states that were stable in r²SCAN or might become so, and the hybrid hasn't tested any other charge. The valence-band top is the perfect cell's highest level, moved by r²SCAN's step from its k-point to the true top, and the gap of 4.8 eV is HSE06's by our DFT code. These values leave out spin–orbit coupling, which narrows the ground state's gap by 0.09 eV.", "As the Fermi level rises through the gap, the defect's charge goes from +1 to −1. (+1/−1) lies 3.30 eV above the valence-band top and 1.52 eV below the conduction-band bottom. It takes more than one electron at once (negative U), and there the charge 0 lies 0.32 eV higher.", "Counting from the valence-band top, the study from r²SCAN+rVV10's energies, in the same gap, has (+1/−1) at 3.25 eV.", "At a charge of +1, it has 1 O at 2.59 Å, 7 Cl at 2.64 to 3.01 Å and 1 H at 2.93 Å, where Sn had 4 Cl at 2.61 to 3.16 Å, and lies 0.5 Å off the site. At a charge of −1, it has 6 Cl at 2.57 to 2.71 Å, where Sn had 4 Cl at 2.61 to 3.16 Å, and lies 0.4 Å off the site, and 2 Sn atoms have moved 1.1 Å off their sites.", "At a charge of −1 at least one starting structure didn't settle, or rearranged the whole cell, and is left out. The 4f electrons of Er are held in the core, so any band edge, level or trapping that they would bring is left out.", "HSE06 often makes so wide a gap too narrow, by a few tenths of an eV or, in the widest, by over 2 eV, so levels may lie further from one edge or both than is given, and one just inside the true gap may be missed."]}, "run_times": {"this_property": ["Our DFT code, r²SCAN single point, 2 runs (48 atoms): 11 s (18 k-points) and 36 s (75 k-points) on 16 vCPUs.", "Our DFT code, r²SCAN single point with band energies, 3 runs (48 atoms, 18 k-points): from 26 s (bands at 45 k-points) to 37 s (bands at 75 k-points) on 16 vCPUs (AMD EPYC), summing to 93 s.", "Our DFT code, HSE06 single point with band energies (48 atoms, 12 k-points, bands at 4 k-points): 3.1 min on 32 vCPUs (AMD EPYC).", "Our DFT code, r²SCAN single point with band energies (48 atoms, 36 k-points, bands at 4 k-points): 13 s on 16 vCPUs (AMD EPYC).", "Our DFT code, r²SCAN DFPT Γ-point phonons, permittivity and Born charges with their ground state (48 atoms, 18 k-points, further k-points of its own for the field's response): 2.3 min on 16 vCPUs (AMD EPYC).", "pydefect, finite-size charge corrections, 16 runs: 2 to 3 s each on 4 vCPUs, summing to 38 s.", "Its runs, timed or not, include those on the perfect crystal, and the semilocal search for the defect's structures."]}}